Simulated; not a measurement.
{"material": "P6₃/mmc Hf(0001) on P6₃/mmc Dy(0001)", "family": "joints between two conductors", "design": {"substrate": "Dy", "film": "Hf", "fit": 1}, "method": "One abrupt interface between two stoichiometric slabs in vacuum, at 0 K, with the film strained to the substrate. Indices are on the axes of each space group's standard setting. Each crystal was relaxed beforehand in r²SCAN+rVV10 in VASP. The learned potential PET-MAD ranked its faces and endings, and with D3 chose the arrangement, and but for magnetic metals and some other magnets set the film's thinning and inner displacements and each slab's far face, which DFT holds as they are. r²SCAN+rVV10 in our DFT code (PAW, 480 eV, dipole correction) relaxed up to 6 Å on each side of the interface, and the same atoms of each slab alone, for up to three pairs of endings. The values are those of the pair with the highest work of separation less the cost of its two cuts, which is the potential's less what the bare slabs gain in DFT.", "check_against_measurements": {"summary": "The works were compared with published values for 30 pairs. The 6 pairs of solid elements, whose values rest on estimated surface energies, were 0.27 J/m² off (root mean square), but the 24 of a metal on a carbide, nitride or boride, mostly measured as liquid drops and then raised by 28% (the median by which the solid metals' calculated surface energies exceed their liquids' measured surface tensions), were 1.3 J/m² too high on average, and their differences hardly beat predicting none (1.15 against 1.26 J/m²). The work functions of 41 faces, nearly all of elements, were 0.31 eV off, and 0.11 eV too low on average. Works between other compounds, and the distance, are unchecked. About a fifth of the library was added after this comparison: most of its magnets, ordered alloys and semimetals, every crystal of over 24 atoms, and those with Pr, Nd or a noble gas.", "properties": {"work of separation": {"bar": "missed, with an error in a change of 1.18 J/m², against a bar of 0.45 and 1.44 for predicting no change", "least_change_taken_as_resolved": "1.45 J/m²"}, "contact potential": {"bar": "missed, with an error in a change of 0.41 eV, against a bar of 0.30 and 0.82 for predicting no change", "least_change_taken_as_resolved": "0.45 eV"}}}, "known_limit": "Where our DFT code holds a lanthanide's 4f shell in the core, it uses pslibrary's PAW files with an added f projector. That projector was set by agreement with VASP, so a repeat in VASP isn't wholly independent.", "warnings": ["The 4f electrons of Dy are held in the core, as for a trivalent atom, by pslibrary's PAW files with an added f projector that was set by agreement with VASP.", "Nothing tests how far the two crystals would react in time, or whether this interface could be grown. Other faces, endings or oxygen contents can give very different values."], "substrate": {"formula": "Dy", "space_group": "P6_3/mmc", "lattice_lengths_A": [3.62, 3.62, 5.563], "face": "(0001)", "cells_in_the_ending": 1, "outer_planes_before_relaxing": "Dy, Dy at 2.8 Å", "bare_work_function_eV": 3.35}, "film": {"formula": "Hf", "space_group": "P6_3/mmc", "lattice_lengths_A": [3.183, 3.183, 5.022], "face": "(0001)", "cells_in_the_ending": 1, "outer_planes_before_relaxing": "Hf, Hf at 2.5 Å", "note": "The lattice lengths are the unstrained crystal's, and the bare levels the strained film's.", "bare_work_function_eV": 4.61}, "fit": "9 cells of Hf(0001) on 7 of Dy(0001), with [1-210] along [5-4-10], in 79.4 Å² and 80 atoms; the film is strained by +0.3% and +0.3% in the plane and −0.1% along its normal", "values": {"work_of_separation_J_per_m2": 2.97, "shortest_distance_across_A": 3.04, "contact_potential_eV": 1.26}, "standard_errors": {}, "definitions": {"work_of_separation_J_per_m2": "The energy to part the interface into two relaxed slabs, with the film still strained.", "shortest_distance_across_A": "The shortest distance between an atom of the substrate and one of the film.", "contact_potential_eV": "The film's work function less the substrate's, on the bare faces that join."}, "search": ["the learned potential PET-MAD, with D3's dispersion, relaxed 32 placings, and has a work of separation of 2.94 J/m² for this one", "Dy ends, before relaxing and in one cell of its face, in Dy, Dy at 2.8 Å", "Hf ends, before relaxing and in one cell of its face, in Hf, Hf at 2.5 Å", "the potential has no spin, and was given Y in place of Dy"], "other_endings": [], "bonding": "shortest distance across 3.04 Å (Hf–Dy, the film's atom first); contacts within 1.17 times their covalent radii and 0.7 Å of both atoms' shortest: Hf–Dy 23.9 per nm² at 3.04–3.66 Å", "structure": {"cell_A": [[-1.81, 9.405, 0.0], [-7.24, -6.27, 0.0], [0.0, 0.0, 38.4]], "symbols": "Dy Dy Dy Dy Dy Dy Dy Dy Dy Dy Dy Dy Dy Dy Dy Dy Dy Dy Dy Dy Dy Dy Dy Dy Dy Dy Dy Dy Dy Dy Dy Dy Dy Dy Dy Hf Hf Hf Hf Hf Hf Hf Hf Hf Hf Hf Hf Hf Hf Hf Hf Hf Hf Hf Hf Hf Hf Hf Hf Hf Hf Hf Hf Hf Hf Hf Hf Hf Hf Hf Hf Hf Hf Hf Hf Hf Hf Hf Hf Hf", "substrate_atoms": 35, "positions_from_the_learned_potential_A": [[-3.62, -2.1, 7.11], [-5.43, -1.05, 9.85], [-3.62, -2.09, 12.71], [-5.41, -1.05, 15.58], [-3.51, -2.12, 18.49], [-5.43, 1.03, 7.11], [-7.24, 2.09, 9.85], [-5.43, 1.04, 12.71], [-7.24, 2.1, 15.58], [-5.46, 1.01, 18.47], [-1.81, 1.03, 7.11], [-3.62, 2.09, 9.85], [-1.81, 1.04, 12.71], [-3.62, 2.09, 15.57], [-1.81, 1.05, 18.35], [-3.62, 4.17, 7.11], [-5.43, 5.22, 9.85], [-3.62, 4.18, 12.71], [-5.42, 5.22, 15.58], [-3.68, 4.11, 18.49], [-7.24, 4.17, 7.11], [-7.24, -4.18, 9.85], [-7.24, 4.18, 12.71], [-7.23, -4.17, 15.57], [-7.26, 4.28, 18.5], [-7.24, -2.1, 7.11], [-1.81, 5.22, 9.85], [-7.24, -2.09, 12.71], [-1.81, 5.22, 15.58], [-7.26, -2.05, 18.47], [-1.81, 7.3, 7.11], [-1.81, -1.05, 9.85], [-1.81, 7.31, 12.71], [-1.79, -1.05, 15.57], [-1.75, 7.31, 18.48], [-1.77, 1.02, 31.29], [-3.58, 0.68, 28.87], [-1.78, 1.03, 26.31], [-3.59, 0.69, 23.78], [-1.78, 1.03, 21.38], [-4.79, 2.07, 31.29], [-6.6, 1.72, 28.87], [-4.79, 2.08, 26.31], [-6.59, 1.72, 23.78], [-4.75, 2.13, 21.31], [-7.8, 3.11, 31.29], [-0.57, -0.37, 28.87], [-7.81, 3.12, 26.31], [-0.58, -0.37, 23.78], [-7.83, 3.02, 21.3], [-2.37, 4.16, 31.29], [-4.19, 3.81, 28.87], [-2.38, 4.17, 26.31], [-4.18, 3.84, 23.78], [-2.28, 4.2, 21.29], [-5.39, 5.2, 31.29], [-5.39, -4.55, 28.87], [-5.4, 5.21, 26.31], [-5.38, -4.57, 23.78], [-5.4, 5.21, 21.17], [-6.6, -3.16, 31.29], [-1.17, 2.77, 28.87], [-6.6, -3.15, 26.31], [-1.17, 2.77, 23.78], [-6.58, -3.21, 21.31], [-2.98, 7.29, 31.29], [-2.98, -2.46, 28.87], [-2.98, 7.3, 26.31], [-3.02, -2.45, 23.78], [-3.06, 7.31, 21.31], [-4.18, -1.07, 31.29], [-6.0, -1.41, 28.87], [-4.19, -1.06, 26.31], [-6.02, -1.41, 23.78], [-4.27, -0.99, 21.3], [-7.2, -0.02, 31.29], [-1.77, 5.9, 28.87], [-7.2, -0.01, 26.31], [-1.78, 5.92, 23.78], [-7.21, -0.01, 21.22]], "relaxed_positions_A": [[-3.62, -2.1, 7.11], [-5.43, -1.05, 9.85], [-3.62, -2.09, 12.71], [-5.4, -1.03, 15.53], [-3.52, -2.13, 18.37], [-5.43, 1.03, 7.11], [-7.24, 2.09, 9.85], [-5.43, 1.04, 12.71], [-7.26, 2.11, 15.53], [-5.48, 1.03, 18.38], [-1.81, 1.03, 7.11], [-3.62, 2.09, 9.85], [-1.81, 1.04, 12.71], [-3.66, 2.08, 15.49], [-1.81, 1.04, 18.18], [-3.62, 4.17, 7.11], [-5.43, 5.22, 9.85], [-3.62, 4.18, 12.71], [-5.43, 5.22, 15.54], [-3.67, 4.11, 18.36], [-7.24, 4.17, 7.11], [-7.24, -4.18, 9.85], [-7.24, 4.18, 12.71], [-7.24, -4.15, 15.49], [-7.26, 4.26, 18.37], [-7.24, -2.1, 7.11], [-1.81, 5.22, 9.85], [-7.24, -2.09, 12.71], [-1.81, 5.2, 15.54], [-7.2, -2.05, 18.38], [-1.81, 7.3, 7.11], [-1.81, -1.05, 9.85], [-1.81, 7.31, 12.71], [-1.78, -1.07, 15.49], [-1.76, 7.27, 18.37], [-1.78, 1.01, 31.09], [-3.59, 0.67, 28.68], [-1.78, 1.02, 26.12], [-3.59, 0.68, 23.6], [-1.78, 1.03, 21.22], [-4.79, 2.06, 31.09], [-6.6, 1.71, 28.68], [-4.8, 2.07, 26.12], [-6.6, 1.7, 23.6], [-4.76, 2.13, 21.21], [-7.81, 3.1, 31.09], [-0.57, -0.38, 28.68], [-7.81, 3.11, 26.12], [-0.58, -0.37, 23.61], [-7.83, 3.01, 21.18], [-2.38, 4.15, 31.09], [-4.19, 3.8, 28.68], [-2.38, 4.16, 26.12], [-4.18, 3.86, 23.59], [-2.28, 4.2, 21.18], [-5.4, 5.19, 31.09], [-5.4, -4.56, 28.68], [-5.4, 5.2, 26.12], [-5.37, -4.58, 23.59], [-5.4, 5.21, 21.04], [-6.6, -3.17, 31.09], [-1.17, 2.76, 28.68], [-6.61, -3.16, 26.12], [-1.18, 2.77, 23.61], [-6.59, -3.21, 21.21], [-2.98, 7.28, 31.09], [-2.98, -2.47, 28.68], [-2.99, 7.29, 26.12], [-3.04, -2.47, 23.59], [-3.05, 7.31, 21.21], [-4.19, -1.08, 31.09], [-6.0, -1.42, 28.68], [-4.19, -1.07, 26.12], [-6.03, -1.41, 23.6], [-4.27, -0.99, 21.18], [-7.2, -0.03, 31.09], [-1.78, 5.89, 28.68], [-7.21, -0.02, 26.12], [-1.77, 5.92, 23.6], [-7.21, -0.02, 21.1]], "largest_force_eV_per_A": 0.033}, "run_times": ["structure search with the learned potential PET-MAD and D3 (80 atoms): 67 s on 16 vCPUs (AMD EPYC).", "r²SCAN+rVV10 relaxation of a slab in our DFT code, 3 runs (35 to 80 atoms): 63 to 261 s each on 16 vCPUs (Intel Xeon).", "r²SCAN+rVV10 single point of a slab in our DFT code, 3 runs (35 to 80 atoms): 35 to 409 s each on 16 vCPUs (Intel Xeon)."]}